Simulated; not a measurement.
{"material": "amorphous Si₅₅K₃₀Na₁₅ oxide", "nominal_atomic_percent": {"K": 12.9, "Na": 6.45, "O": 56.99, "Si": 23.66}, "how_its_cells_were_made": "The learned potential PET-MAD-S 1.6 cooled 6 melts of about 102 atoms (starting temperature 3600 to 4100 K) at 80 to 90 K/ps, with its pressure corrected to DFT's, to 45% of their starting temperature, and then to 300 K in a few ps. VASP, in r²SCAN+rVV10 without spin, then relaxed each glass's atoms and volume at 0 K. Springs kept the hot anions from pairing. So fast a quench leaves more disorder than a real glass has, and the composition may really crystallise or unmix.", "cell": "Number 1 of 6. One cell's values scatter about the glass's.", "atoms_in_the_cell": {"K": 13, "Na": 7, "O": 58, "Si": 24}, "structure": {"method": "A learned potential's quench, last relaxed in r²SCAN+rVV10 by our DFT code.", "cubic_cell_side_angstrom": 11.631, "positions_angstrom": {"K": [[3.2, 3.86, 8.41], [9.24, 8.28, 1.31], [5.04, 3.65, 5.32], [10.06, 9.17, 5.14], [0.62, 0.77, 7.69], [7.11, 10.23, 3.15], [3.32, 6.48, 4.42], [4.59, 0.83, 9.26], [0.46, 6.04, 6.48], [11.34, 10.51, 0.11], [1.98, 5.77, 0.12], [6.26, 7.19, 4.76], [8.92, 1.88, 3.23]], "Na": [[7.72, 3.75, 11.05], [8.35, 6.49, 7.73], [0.79, 11.03, 3.65], [6.49, 6.53, 10.77], [0.01, 2.94, 11.31], [5.42, 7.4, 1.63], [0.65, 2.95, 5.33]], "O": [[11.53, 9.21, 2.39], [6.21, 7.81, 7.35], [2.52, 8.82, 1.64], [10.58, 7.47, 10.1], [3.82, 8.34, 6.44], [0.66, 3.68, 7.68], [5.32, 0.58, 2.24], [6.87, 11.13, 11.06], [5.13, 10.19, 7.74], [7.65, 3.36, 6.45], [3.52, 10.87, 5.69], [7.92, 2.35, 8.96], [3.06, 11.03, 2.87], [8.94, 11.07, 1.25], [4.11, 7.65, 8.92], [5.54, 2.99, 8.06], [6.33, 5.02, 0.66], [10.13, 7.94, 7.47], [3.84, 4.22, 1.32], [11.01, 4.86, 9.76], [10.14, 5.9, 0.41], [7.66, 10.03, 6.98], [10.53, 2.36, 9.11], [9.65, 3.3, 0.74], [2.95, 1.78, 1.88], [10.06, 3.19, 5.14], [8.46, 5.78, 9.91], [9.31, 0.35, 7.86], [2.46, 10.05, 7.96], [5.94, 3.06, 2.38], [6.94, 0.93, 6.99], [7.38, 1.57, 0.75], [5.29, 5.54, 3.12], [8.62, 5.48, 5.35], [10.82, 6.29, 4.12], [11.49, 4.54, 2.17], [4.77, 8.9, 3.27], [1.4, 4.85, 4.38], [9.2, 0.66, 10.55], [9.75, 4.47, 7.5], [2.27, 2.96, 11.17], [3.87, 1.41, 4.37], [7.03, 9.17, 9.39], [3.16, 1.53, 7.02], [1.15, 6.75, 2.51], [6.9, 8.57, 0.36], [1.39, 0.79, 5.17], [0.07, 9.69, 9.14], [4.15, 7.09, 11.45], [8.52, 7.58, 3.75], [8.79, 11.54, 5.19], [2.04, 8.86, 3.96], [2.34, 8.89, 10.37], [8.98, 5.13, 2.68], [4.43, 5.82, 6.85], [1.03, 7.67, 8.37], [4.83, 2.11, 0.13], [4.8, 9.61, 10.65]], "Si": [[0.43, 5.51, 3.35], [2.92, 0.81, 5.64], [9.18, 6.16, 3.94], [6.53, 9.34, 7.88], [1.21, 8.37, 2.57], [3.81, 0.83, 2.87], [3.38, 2.81, 0.65], [3.32, 9.42, 2.98], [9.21, 1.39, 9.11], [10.94, 3.85, 8.45], [6.43, 9.58, 10.88], [9.94, 5.97, 10.42], [4.61, 7.26, 7.43], [3.88, 8.26, 10.46], [6.93, 2.46, 7.62], [9.09, 4.02, 6.03], [5.41, 4.59, 1.86], [5.9, 1.83, 1.33], [3.74, 9.89, 6.92], [9.98, 4.64, 1.48], [1.62, 9.09, 8.95], [8.16, 0.23, 0.14], [11.06, 8.16, 8.7], [8.21, 11.57, 6.65]]}}, "density": {"method": "The volume that VASP's r²SCAN+rVV10 gave after the learned potential's quench.", "known_error": "It was 4% from the measured density (root mean square) in 45 oxide glasses and dense films.", "g_per_cm3": 2.4}, "thermal_conductivity": {"method": "Calculated by the harmonic theory of Allen and Feldman, in r²SCAN+rVV10 without spin, by our plane-wave PAW DFT code. That relaxed the cell's atoms again at its volume, to 0.003 eV/Å, and found its force constants by perturbation theory, at 500 eV and Γ. They were interpolated to 4×4×4 wavevectors, with the long-ranged forces of the Born charges. A mode's diffusivity sums its couplings to the others by the heat flux, and we gave that sum's delta function a Gaussian's standard deviation of 1.1 meV, which is four spacings of the lower half of the modes. The modes have Bose–Einstein statistics, and the structure is frozen at every temperature. Anharmonicity, the long free paths of sound waves, any electrons' heat and a film's interfaces are left out.", "known_error": "It usually reads low, and it failed its check on films. For about 55 bulk oxide glasses at room temperature, it gave a median 0.8 of the measured value, and 0.65 to 1.1 for eight in ten. About a quarter of those were measured as diffusivities, which we multiplied by our own heat capacities. For 19 oxide and nitride films the median was 0.8 too, but that range was 0.5 to 1.6, and it predicted the changes between one laboratory's films no better than assuming none. In–Zn and In–Ga–Zn oxides read 0.45 to 0.75, and no oxide of Hf or Zr could be checked. Other temperatures are nearly unchecked, and the cold values can be much lower still, as Si₃N₄'s was at 100 K.", "at_300_k_w_per_m_k": 0.549, "along_x_y_and_z_at_300_k_w_per_m_k": [0.51, 0.594, 0.542], "by_temperature_w_per_m_k": {"100 K": 0.338, "150 K": 0.425, "200 K": 0.481, "250 K": 0.519, "300 K": 0.549, "400 K": 0.589, "500 K": 0.616, "600 K": 0.633}}, "dielectric_response": {"method": "Perturbation theory in r²SCAN+rVV10 by our DFT code, on a shifted 2×2×2 mesh, with the ions' part from the harmonic modes at Γ. One soft mode can dominate that part in a cell.", "known_error": "These weren't themselves checked against measurements. In 356 oxide cells both constants were a median 2% above those of a method in VASP, whose static constant erred by about 25% against measured oxides. That one was 1.6 to 1.8 times too high for five of nine films with much La or Zr, and only 0.4 to 0.6 of the four highest measured constants, those of Nb₂O₅, SrTa₂O₆, LaLuO₃ and a bismuth borate.", "electronic_dielectric_constant": 2.24, "static_dielectric_constant": 5.87, "mean_born_charges_e": {"K": 1.17, "Na": 1.05, "O": -1.58, "Si": 2.89}}, "run_times": ["r²SCAN+rVV10 relaxation, perturbation theory with a field and Allen–Feldman sums in our DFT code (102 atoms): 506 s on 16 vCPUs (AMD EPYC)."]}